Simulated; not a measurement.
{"material": "amorphous SiO₂/largely crystalline HfO₂ with an oxide layer of 75% Sn and 25% Sc", "family": "dipole layers between amorphous silica and largely crystalline hafnia", "design": {"dopant": "Sc", "codopant": "Sn", "share": 75}, "added_cations_1e14_per_cm2": {"Sc": 1.81, "Sn": 5.44}, "method": "Learned potentials made this structure. NEP89 quenched the two films, and PET-MAD relaxed them, and then, with every mass set to 25 u, melted the middle of the stack at 5000 K, held it at 3200 K for 4.5 ps, cooled it to 1400 K in 9 ps and then to 100 K, and relaxed it. r²SCAN at 500 eV (PAW, Γ point, dipole correction) then relaxed it for up to 12 steps, towards 0.12 eV/Å. Atoms tagged 0 stayed where the potentials put them, and those tagged 2 moved as one body. The undoped stacks' and crystalline oxides' values were calculated beforehand in the DFT code, with the same PAW files. A threshold shift is the vacuum step of a blank, which is the same stack with a layer of HfO₂, less this stack's.", "check_against_measurements": "This method missed its check: for six elements, differences between mean shifts were 0.32 V off, where 0.25 was allowed and predicting no change gives 0.44. That supports a large change's direction, and not its size. The other quantities are unchecked. Measured with Sc alone, in other stacks: −0.05 V for a whole film of its oxide, with fixed charge taken out (Adachi et al., ECS Transactions 11(4), 157, 2007). No measured shift was compared for Sn.", "limits": "There is no silicon channel, gate metal or fixed charge, and the layer was put at the interface by hand. The potentials have no explicit long-range electrostatics. PET-MAD's energies favour large dipoles more than r²SCAN's do, so it probably exaggerates differences between layers. The slab's free faces can set its gap. The melt's height is fixed by an assumed volume for each oxide, which the added thickness mostly repeats.", "note": "This is one small glass. Its step scatters from glass to glass by 0.6 to 1.2 V, depending on the layer, so only the mean of many is a prediction. A state's shares are as the DFT code divides it among the atoms, and another division would give other shares.", "zero_of_the_shifts": "The blank only adds HfO₂ to HfO₂, which should shift nothing, yet its vacuum step lies 0.26 ± 0.05 V from that of the stack with no layer, for an unknown cause. So the zero of these shifts is unsure by about that much, and those from the blank were mostly more negative than the measured ones. This layer's mean shift is negative from the blank and positive from the stack with no layer, so the calculation doesn't show which way it moves a threshold.", "threshold_shift_of_all_cells_V": {"mean": -0.063, "standard_error": 0.071, "cells": 120, "mean_from_the_stack_with_no_layer": 0.221}, "r2SCAN": {"vacuum_step_hafnia_less_silica_eV": -2.152, "slab_gap_eV": 2.863, "highest_filled_state_shares": {"O": 0.95, "Si": 0.03, "Hf": 0.0, "Sn": 0.01, "Sc": 0.0}, "lowest_empty_state_shares": {"O": 0.53, "Si": 0.02, "Hf": 0.09, "Sn": 0.32, "Sc": 0.04}, "threshold_shift_V": 0.787, "largest_force_left_eV_per_angstrom": 0.066, "dopants": {"Sc": {"effective_coordination_number": 4.53, "oxygen_bond_angstrom": 2.056, "share_of_its_oxygens_on_Si": 0.2, "share_of_its_oxygens_on_Hf": 0.5}, "Sn": {"effective_coordination_number": 5.12, "oxygen_bond_angstrom": 2.045, "share_of_its_oxygens_on_Si": 0.38, "share_of_its_oxygens_on_Hf": 0.5}}, "Si_O_Si_bridges": 42, "oxygens_on_one_Si": 12, "O_O_bonds": 0}, "structure_from_the_learned_potentials": {"cell_angstrom": [10.5, 10.5, 29.0], "elements": "O O O O O Si Si O Si Si Si Si O O O O O O Si O O O Si O Si Si O Si Si O O O O O O Si O O O O Si O O O O Si Si Si O O O Si Si Si O O O O O O O Si O O O Si O O Si Si O O Hf O O O Hf Hf O O O O Hf O O Hf O O Hf O Hf O O O Hf O O O O O Hf Hf O O O O O O O Hf O O O O O O O Hf Hf Hf Hf O O O O O Hf O O Hf Hf O O Hf Hf O O Hf Hf O Hf Hf O O Sn O O O O Sn O O Sn O Sn O O Sn Sc O Sn Sc O O O O O", "tags": "00011101110100101100001110110011101000110001010010101100001001111000111112211211212111211122221112222112222221121112112221112222221211211211122111111111111111111111111", "positions_angstrom": [[0.65, 7.372, 8.579], [7.923, 1.244, 8.808], [8.606, 9.774, 5.795], [2.024, 1.565, 14.772], [2.431, 0.097, 11.337], [7.535, 7.232, 9.93], [7.054, 9.508, 6.237], [6.554, 8.446, 10.399], [8.038, 2.867, 9.185], [6.852, 5.655, 12.481], [3.577, 5.791, 7.17], [6.648, 7.933, 14.501], [9.646, 9.429, 8.102], [1.666, 3.479, 5.243], [9.01, 7.786, 10.012], [0.365, 2.667, 7.341], [5.395, 2.216, 12.041], [2.803, 5.353, 11.38], [6.63, 6.561, 6.973], [2.725, 1.775, 6.864], [2.504, 6.864, 6.57], [7.392, 6.573, 8.417], [3.57, 2.029, 14.97], [0.33, 1.537, 10.966], [5.443, 3.456, 11.012], [6.426, 0.661, 8.545], [5.623, 0.329, 9.906], [0.167, 3.141, 10.893], [10.016, 9.482, 6.534], [9.395, 3.806, 5.47], [9.258, 3.341, 10.109], [1.382, 3.733, 9.965], [5.637, 4.697, 12.038], [0.58, 0.2, 6.351], [7.26, 1.856, 14.115], [1.262, 1.297, 7.354], [8.175, 3.65, 7.783], [7.003, 2.709, 5.544], [6.665, 3.267, 9.96], [2.489, 7.993, 10.769], [0.353, 3.848, 6.194], [1.536, 0.612, 8.783], [5.041, 6.431, 7.261], [4.727, 1.067, 14.197], [3.737, 4.37, 6.424], [2.955, 9.134, 11.809], [5.783, 1.675, 5.853], [3.136, 2.977, 5.859], [0.127, 3.691, 12.402], [4.432, 2.27, 5.126], [2.872, 9.494, 15.884], [7.929, 3.869, 6.196], [2.793, 4.561, 9.989], [1.169, 0.336, 10.346], [6.676, 9.743, 7.81], [6.801, 7.912, 6.068], [5.627, 1.62, 7.487], [6.175, 0.134, 5.411], [2.328, 8.487, 13.222], [0.434, 5.36, 6.811], [0.163, 8.031, 6.118], [10.209, 8.496, 9.282], [0.32, 9.47, 10.398], [4.099, 3.576, 10.11], [4.545, 9.244, 11.849], [0.928, 6.899, 7.024], [2.892, 5.455, 8.601], [7.207, 5.324, 6.086], [5.871, 9.735, 11.1], [6.086, 1.306, 13.171], [9.673, 5.049, 15.49], [3.938, 1.422, 16.483], [8.843, 9.019, 15.91], [1.595, 0.086, 21.861], [10.339, 8.191, 23.871], [10.438, 4.076, 19.536], [3.299, 7.661, 18.433], [3.342, 1.503, 22.345], [3.244, 6.747, 16.408], [6.911, 1.195, 20.29], [6.843, 0.133, 23.816], [7.022, 10.436, 16.17], [10.34, 6.751, 22.348], [5.085, 6.355, 18.2], [9.959, 0.289, 15.858], [6.822, 7.609, 18.377], [5.09, 7.866, 22.058], [3.416, 9.144, 19.873], [1.528, 10.442, 19.755], [3.28, 1.181, 20.185], [5.091, 9.339, 23.446], [8.602, 5.337, 21.862], [3.341, 0.133, 23.818], [8.588, 7.863, 22.06], [3.483, 2.375, 18.501], [10.364, 1.14, 20.249], [0.084, 8.04, 16.17], [6.837, 8.192, 23.874], [5.091, 2.617, 22.054], [6.843, 5.382, 23.817], [5.091, 4.088, 23.445], [1.761, 4.886, 19.616], [5.07, 8.936, 17.846], [10.344, 5.382, 23.821], [3.341, 5.384, 23.819], [3.342, 8.193, 23.872], [8.602, 0.086, 21.862], [1.594, 5.336, 21.862], [10.343, 0.131, 23.819], [10.488, 7.798, 18.432], [5.909, 5.19, 15.728], [8.592, 2.614, 22.059], [3.425, 6.412, 20.128], [10.065, 6.648, 20.134], [5.278, 8.716, 14.784], [1.591, 7.864, 22.061], [8.036, 8.72, 14.14], [4.156, 4.925, 16.489], [3.34, 6.754, 22.347], [6.839, 6.753, 22.348], [1.592, 9.338, 23.447], [1.549, 6.491, 18.422], [7.02, 3.958, 19.8], [1.425, 6.06, 14.028], [5.096, 0.09, 21.861], [10.343, 2.942, 23.869], [8.592, 9.337, 23.447], [6.84, 2.943, 23.87], [1.594, 2.614, 22.057], [1.594, 4.088, 23.446], [8.668, 10.47, 19.73], [3.344, 2.942, 23.871], [6.809, 6.507, 20.146], [5.151, 5.042, 19.781], [6.84, 1.504, 22.346], [6.873, 9.15, 19.747], [7.681, 3.241, 16.818], [8.595, 4.088, 23.446], [5.15, 10.212, 19.819], [1.602, 9.022, 18.155], [8.783, 5.094, 19.781], [10.343, 1.501, 22.345], [5.092, 5.339, 21.86], [3.472, 3.799, 20.088], [7.806, 5.153, 16.044], [6.26, 6.895, 13.344], [5.246, 1.153, 18.439], [3.751, 3.607, 15.027], [7.966, 5.0, 13.485], [4.956, 10.113, 16.116], [7.455, 6.088, 11.052], [8.262, 5.982, 17.977], [10.026, 5.196, 13.525], [5.119, 3.691, 18.06], [6.854, 2.417, 18.542], [7.261, 7.41, 16.036], [6.622, 10.495, 12.345], [1.652, 6.754, 12.074], [8.169, 1.536, 15.831], [1.752, 1.183, 18.056], [1.464, 0.352, 16.253], [1.969, 7.642, 15.15], [8.378, 1.157, 18.142], [8.621, 8.716, 17.966], [2.57, 4.075, 17.779], [10.322, 9.214, 19.853], [10.206, 6.55, 12.085]]}, "structure_after_r2SCAN": {"cell_angstrom": [10.5, 10.5, 29.0], "elements": "O O O O O Si Si O Si Si Si Si O O O O O O Si O O O Si O Si Si O Si Si O O O O O O Si O O O O Si O O O O Si Si Si O O O Si Si Si O O O O O O O Si O O O Si O O Si Si O O Hf O O O Hf Hf O O O O Hf O O Hf O O Hf O Hf O O O Hf O O O O O Hf Hf O O O O O O O Hf O O O O O O O Hf Hf Hf Hf O O O O O Hf O O Hf Hf O O Hf Hf O O Hf Hf O Hf Hf O O Sn O O O O Sn O O Sn O Sn O O Sn Sc O Sn Sc O O O O O", "tags": "00011101110100101100001110110011101000110001010010101100001001111000111112211211212111211122221112222112222221121112112221112222221211211211122111111111111111111111111", "positions_angstrom": [[0.65, 7.372, 8.579], [7.923, 1.244, 8.808], [8.606, 9.774, 5.795], [2.293, 1.42, 14.203], [2.528, 0.13, 11.242], [7.543, 7.206, 9.908], [7.054, 9.508, 6.237], [6.48, 8.341, 10.374], [8.085, 2.853, 9.163], [6.928, 5.586, 12.393], [3.577, 5.791, 7.17], [6.793, 7.839, 14.292], [9.646, 9.429, 8.102], [1.666, 3.479, 5.243], [8.973, 7.868, 10.033], [0.365, 2.667, 7.341], [5.464, 2.108, 11.929], [2.885, 5.325, 11.307], [6.63, 6.561, 6.973], [2.725, 1.775, 6.864], [2.504, 6.864, 6.57], [7.392, 6.573, 8.417], [3.788, 1.961, 14.557], [0.312, 1.439, 10.965], [5.498, 3.395, 10.956], [6.426, 0.661, 8.545], [5.611, 0.289, 9.879], [0.226, 3.046, 10.843], [10.016, 9.482, 6.534], [9.395, 3.806, 5.47], [9.328, 3.295, 10.068], [1.47, 3.616, 9.948], [5.744, 4.57, 12.041], [0.58, 0.2, 6.351], [7.574, 1.898, 13.784], [1.262, 1.297, 7.354], [8.175, 3.65, 7.783], [7.003, 2.709, 5.544], [6.727, 3.269, 9.932], [2.776, 8.032, 10.645], [0.353, 3.848, 6.194], [1.536, 0.612, 8.783], [5.041, 6.431, 7.261], [5.092, 0.99, 14.082], [3.737, 4.37, 6.424], [3.086, 9.195, 11.724], [5.783, 1.675, 5.853], [3.136, 2.977, 5.859], [0.198, 3.564, 12.363], [4.432, 2.27, 5.126], [3.124, 9.426, 15.639], [7.929, 3.869, 6.196], [2.845, 4.499, 9.941], [1.208, 0.291, 10.326], [6.676, 9.743, 7.81], [6.801, 7.912, 6.068], [5.627, 1.62, 7.487], [6.175, 0.134, 5.411], [2.34, 8.543, 13.062], [0.434, 5.36, 6.811], [0.163, 8.031, 6.118], [10.204, 8.49, 9.275], [0.433, 9.376, 10.4], [4.163, 3.54, 10.06], [4.653, 9.366, 11.932], [0.928, 6.899, 7.024], [2.892, 5.455, 8.601], [7.207, 5.324, 6.086], [5.942, 9.7, 11.045], [6.357, 1.261, 12.969], [9.935, 4.796, 15.245], [3.922, 1.407, 16.113], [9.039, 8.923, 15.585], [1.829, -0.216, 21.432], [10.573, 7.889, 23.442], [10.658, 3.777, 19.106], [3.521, 7.409, 18.074], [3.576, 1.2, 21.915], [3.499, 6.594, 16.042], [7.034, 0.936, 19.82], [7.078, -0.169, 23.387], [7.354, 10.367, 15.769], [10.574, 6.449, 21.918], [5.3, 6.061, 17.825], [10.251, 0.146, 15.441], [7.034, 7.373, 18.018], [5.325, 7.564, 21.628], [3.643, 8.877, 19.516], [1.75, 10.147, 19.327], [3.582, 0.901, 19.735], [5.326, 9.037, 23.017], [8.837, 5.035, 21.433], [3.576, -0.169, 23.388], [8.822, 7.561, 21.631], [3.66, 2.158, 18.098], [10.594, 0.842, 19.832], [0.234, 7.851, 15.856], [7.072, 7.89, 23.445], [5.325, 2.315, 21.625], [7.077, 5.08, 23.387], [5.326, 3.786, 23.016], [1.942, 4.663, 19.218], [5.319, 8.664, 17.52], [10.578, 5.08, 23.392], [3.576, 5.082, 23.39], [3.576, 7.891, 23.443], [8.837, -0.216, 21.433], [1.828, 5.034, 21.433], [10.578, -0.171, 23.39], [10.691, 7.513, 18.027], [6.14, 4.958, 15.432], [8.826, 2.312, 21.63], [3.636, 6.14, 19.735], [10.351, 6.319, 19.74], [5.496, 8.712, 14.598], [1.825, 7.562, 21.632], [8.225, 8.494, 13.85], [4.353, 4.763, 16.107], [3.574, 6.451, 21.917], [7.073, 6.451, 21.918], [1.826, 9.036, 23.018], [1.766, 6.224, 17.985], [7.258, 3.679, 19.38], [1.583, 6.073, 13.786], [5.33, -0.212, 21.432], [10.578, 2.64, 23.44], [8.826, 9.035, 23.017], [7.074, 2.641, 23.441], [1.829, 2.312, 21.628], [1.828, 3.786, 23.017], [8.902, 10.178, 19.299], [3.578, 2.64, 23.442], [7.035, 6.213, 19.748], [5.373, 4.751, 19.378], [7.075, 1.202, 21.917], [7.092, 8.881, 19.416], [7.95, 3.076, 16.484], [8.829, 3.786, 23.017], [5.367, 9.943, 19.386], [1.842, 8.703, 17.805], [9.014, 4.798, 19.36], [10.577, 1.199, 21.916], [5.327, 5.036, 21.431], [3.651, 3.546, 19.69], [8.045, 4.984, 15.686], [6.251, 6.811, 13.193], [5.489, 0.76, 17.79], [3.945, 3.536, 14.567], [8.131, 5.08, 13.399], [5.229, 10.117, 15.917], [7.525, 6.002, 10.968], [8.553, 5.813, 17.609], [10.241, 5.188, 13.326], [5.345, 3.367, 17.692], [7.074, 2.147, 18.1], [7.421, 7.273, 15.784], [6.876, 10.443, 12.164], [1.78, 6.817, 11.845], [8.538, 1.461, 15.442], [1.914, 0.955, 17.678], [1.743, 0.334, 15.776], [2.159, 7.599, 14.94], [8.653, 0.95, 17.771], [8.821, 8.558, 17.634], [2.804, 3.873, 17.373], [10.546, 8.925, 19.457], [10.363, 6.454, 11.804]]}, "run_times": ["melt and quench of 2 cells with the learned potential PET-MAD, 64 runs (167 atoms): 2,119 to 5,516 s each on 4 vCPUs (AMD EPYC, Intel Xeon).", "r²SCAN relaxation, 127 runs (167 atoms): 116 to 1,240 s each on 16 vCPUs (AMD EPYC, Intel Xeon).", "HSE06 single point, 4 runs (167 atoms): 439 to 842 s each on 16 vCPUs (AMD EPYC, Intel Xeon)."]}